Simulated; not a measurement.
{"formula": "CeO2", "space_group": "Fm-3m", "property": "point defect", "of": {"defect": "interstitial Ru"}, "method": {"name": "HSE06 supercell at one k-point, with the atoms relaxed from where r²SCAN left them after a search in PBEsol, and corrected for its size, with r²SCAN's changes of energy in a larger supercell of 117 atoms", "program": "VASP 6.6.1, with our DFT code for the band gap and the permittivities, and pydefect 0.10.1 for the correction", "known_error": "Twelve levels of V to Ni in five semiconductors, none an oxide or halide, lay 0.2 eV too near the valence band on average and up to 0.75; those tests had no larger supercell, no relaxation in the hybrid and no 4d or 5d guest. This method failed a later check on impurities of many sorts, though it would have passed without the cases in Ge. It missed 11 of 52 measured levels, and we allowed at most a fifth. With each missed one put at a band edge, it was off by 17% of the gap on average, and a guess of mid-gap by 24%. That leaves out 54 more, which it hadn't settled or hadn't been run for. Of the 33 in hosts other than Ge it missed 2, and was off by 9%, against that guess's 24%."}, "notes": ["Charges from +4 to 0 were calculated, in a supercell of 60 atoms whose images lie 10.2 Å apart. There, at one mean-value k-point, away from Γ, VASP relaxed eight defect structures with PBEsol, and then, with r²SCAN, the best at each charge that the defect held. A relaxation stops, often at its first step in the second functional, once it is predicted to gain under 4 meV more in the first or 8 meV in the second, and that gain is counted. One that runs out of steps may have up to 50 meV left. The size correction (after Kumagai and Oba) uses a static permittivity of 29.", "Where Ru has a partly filled d or f shell, its levels are less sure, since its starting structures and spins come from semilocal functionals, and a hybrid too can misplace such a shell. Much of the conduction-band bottom lies on Ce, whose 4f levels r²SCAN misplaces, so the defect's levels are less sure than usual.", "No charge more positive than +4 was calculated, though it may reach one, so a level may be missing. Each charge's spin was chosen at a k-point that splits degenerate levels, and in PBEsol unless another came close there, so a higher one may be the true one. Only its likeliest places were calculated, so a lower one may have been missed. Only the nearest neighbours are listed, so longer bonds may be left out.", "The remaining notes are on the crystal's structure and ground state.", "The gap in r²SCAN is typically 20 to 30% too narrow, by our tests."], "caution": "Some of these results are doubtful; see the notes after them.", "structure": {"cell": {"a": 5.438}, "sites": [["Ce", "4a", 0, 0, 0], ["O", "8c", 0.25, 0.25, 0.25]], "relaxed_in": "r²SCAN", "starting_structure": "a measured one from the Crystallography Open Database"}, "values": {"host_band_gap_eV": 3.51, "stable_charges": null, "transition_levels": [{"charges": "+4/+3", "above_valence_band_eV": 2.09, "below_conduction_band_eV": 1.42}, {"charges": "+3/+2", "above_valence_band_eV": 2.22, "below_conduction_band_eV": 1.29}, {"charges": "+2/+1", "above_valence_band_eV": null, "below_conduction_band_eV": null}, {"charges": "+1/0", "above_valence_band_eV": null, "below_conduction_band_eV": null}], "capture_of_a_carrier": {"charge_before": 3, "captures": "hole", "zero_phonon_line_eV": 2.09, "relaxation_energy_eV": 1.53, "mean_phonon_energy_meV": 39, "huang_rhys_factor": 39.3, "classical_barrier_to_nonradiative_capture_eV": 0.05, "emission_peak_if_radiative_eV": null, "emission_width_at_300_K_eV": null}}, "ground_state": {"method": "r²SCAN", "program": "our DFT code", "energy_above_hull_meV_per_atom": 0, "magnetic_order": "none"}, "notes_on_the_results": {"notes": ["VASP then relaxed the perfect cell and three of the defect's structures in HSE06, on the same lattice. The perfect cell's atoms hardly moved. The valence-band top is the perfect cell's highest level, moved by r²SCAN's step from its k-point to the true top, and the gap of 3.5 eV is HSE06's by our DFT code.", "With r²SCAN, VASP also relaxed the states that are stable or nearly so in a larger supercell, of 117 atoms whose images lie 12.8 Å apart, and corrected them likewise. That changed their energies by +0.04 eV at +4, +0.03 eV at +3 and −0.09 eV at +2. HSE06 wasn't run in that cell, and its energies at those charges are given the same changes. A still larger cell might move a level by up to as much again, either way.", "As the Fermi level rises through the gap, the defect's charge seems to go from +4 to +3, then +2, then +1, then 0. (+4/+3) lies 2.09 eV above the valence-band top and 1.42 eV below the conduction-band bottom. (+3/+2) lies 2.22 eV above the valence-band top and 1.29 eV below the conduction-band bottom. (+2/+1) isn't settled: at a charge of +1, its electron might trap itself in so polar a crystal, and no distortion that would trap it was calculated. (+1/0) isn't settled: at a charge of +1, its electron might trap itself in so polar a crystal, and no distortion that would trap it was calculated. It isn't known whether the defect can turn negative.", "Counting from the valence-band top, the study from r²SCAN's energies, in the same gap, has (+4/+3) at 2.03 eV; (+3/+2) at 2.21 eV; (+2/+1) not settled; (+1/0) not settled. Not all of that study's levels are settled.", "At a charge of +2, it has 6 O at 2.11 Å. At a charge of +3, with one unpaired electron and 74% of the atoms' spin on one Ru, it has 8 O at 2.10 to 2.51 Å. At a charge of +4, it has 8 O at 2.12 Å.", "The defect's own relaxation in HSE06 gained 0.03 eV at +4, 0.04 eV at +3 and 0.07 eV at +2.", "At a charge of +3 the defect can capture a hole from the valence-band top, which frees 2.09 eV. The atoms then move, by 3.3 amu^½ Å in mass-weighted distance, and give 1.53 eV to phonons, so the emission peaks at 0.57 eV. Of that relaxation, 0.41 eV is the correction for the cell's size, mostly for the ions' polarisation beyond it. The motion and its forces are only those within the cell. By the forces that set off that motion, the phonons' mean energy is 39 meV, and so the Huang–Rhys factor is 39. That makes the band 0.57 eV wide at half its height in the cold, and 0.72 eV at 300 K. The two states' parabolas cross 0.05 eV up, which is the classical barrier to capture without light. Any error in HSE06's gap passes into these energies. Stiff modes rule the phonons' mean energy, so the Huang–Rhys factor is a lower bound. This isn't the light of a transition within Ru's own d or f shells, which wasn't calculated. By these energies so much of what the capture frees goes to phonons that it would hardly give light, so its peak and width are only for information. In our one test, HSE06 put the emission of C in GaN 0.6 eV too low.", "The charge +3 is stable by only 0.07 eV, which is within this method's error, so it may not be stable at all. HSE06 often makes so wide a gap too narrow, by a few tenths of an eV or, in the widest, by over 2 eV, so levels may lie further from one edge or both than is given, and one just inside the true gap may be missed.", "This defect has no settled list of stable charges in HSE06 or DD-RSH-CAM, so the functionals aren't compared on those, or on whether it has donor or acceptor levels. Of the levels that can be compared, (+4/+3) differs most: r²SCAN, HSE06 and DD-RSH-CAM put it 58%, 60% and 46% of the way up their gaps, and differ by 14% of the gap. Levels that aren't settled in r²SCAN, HSE06 or DD-RSH-CAM are left out of this comparison, and the functionals may differ more on those. These results aren't independent: each hybrid starts from r²SCAN's structures and spins and tries no other charge, and r²SCAN takes HSE06's band edges.", "Across a series of dopants between the atoms in this crystal, r²SCAN, HSE06 and DD-RSH-CAM mostly agree on the trend of the levels that all three give as values. Among 6 dopants, 20 pairs of those levels have the same charges and lie at least 5% of the gap apart in some functional, and all three put 16 of these pairs in the same order. That leaves out any level that one of them doesn't settle, on which they may agree less."]}, "run_times": {"this_property": ["Our DFT code, r²SCAN single point (3 atoms, 6×6×6 k-mesh): 2 s on 4 vCPUs (AMD EPYC).", "Our DFT code, HSE06 single point with band energies (3 atoms, 6×6×6 k-mesh, bands at 4 k-points): 15 s on 16 vCPUs (AMD EPYC).", "Our DFT code, r²SCAN single point with band energies (3 atoms, 432 k-points, bands at 4 k-points): 3 s on 4 vCPUs (AMD EPYC).", "Our DFT code, r²SCAN DFPT Γ-point phonons, permittivity and Born charges with their ground state (3 atoms, 7×7×7 k-mesh, 8×8×8 k-mesh for the field's response in a reduced basis, 12×12×12 k-mesh for the sum of the electric susceptibility): 41 s on 4 vCPUs (AMD EPYC).", "pydefect, finite-size charge corrections, 18 runs: 2 to 3 s each on 4 vCPUs, summing to 39 s.", "Its runs, timed or not, include those on the perfect crystal, and the semilocal search for the defect's structures."]}}